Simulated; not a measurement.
{"formula": "Na2CaP2S6·8H2O", "space_group": "C2/c", "property": "point defect", "of": {"defect": "O vacancy", "site": ["O", "8f", 0.1831, 0.1727, 0.8232]}, "method": {"name": "DD-RSH-CAM supercell at one k-point, with the atoms held where r²SCAN+rVV10 left them after a search in PBEsol, and corrected for its size", "program": "VASP 6.6.1, with our DFT code for the band gap and the permittivities, and pydefect 0.10.1 for the correction", "known_error": "Seven anion vacancies' levels were 0.2 eV from measured ones on average."}, "notes": ["Charges from +2 to −2 were calculated, in a supercell of 70 atoms whose images lie 8.6 Å apart. There, at one mean-value k-point, away from Γ, VASP relaxed 18 defect structures with PBEsol, and then, with r²SCAN+rVV10, the best at each charge that the defect held. A relaxation stops, often at its first step in the second functional, once it is predicted to gain under 4 meV more in the first or 8 meV in the second, and that gain is counted. One that runs out of steps may have up to 50 meV left. The size correction (after Kumagai and Oba) uses a static permittivity of 5.4 to 5.9 by axis. Of three sites it is on the one that is lowest at a charge of 0, by 0.03 and 0.10 eV in PBEsol. Its other charges were started only there, and on another site its levels may differ. Of the four sites that O has, only three were calculated.", "Only the nearest neighbours are listed, so longer bonds may be left out.", "In our tests on nine oxides of Zn, Cd or main-group metals, DD-RSH-CAM's gap was always wider than the measured one, by 0.7 eV on average. So this gap may be too wide, and levels may lie nearer one edge or both than is given.", "The remaining notes are on the crystal's structure and ground state.", "The gap in r²SCAN+rVV10 is typically 20 to 30% too narrow, by our tests."], "caution": "Some of these results are doubtful; see the notes after them.", "structure": {"cell": {"a": 14.459, "b": 9.22, "c": 14.057, "beta": 115.59}, "sites": [["Na", "4c", 0.25, 0.25, 0], ["Na", "4e", 0, 0.1712, 0.25], ["Ca", "4e", 0, 0.7468, 0.25], ["H", "8f", 0.0384, 0.3098, 0.9726], ["H", "8f", 0.0535, 0.0218, 0.9197], ["H", "8f", 0.065, 0.0359, 0.6279], ["H", "8f", 0.0838, 0.4404, 0.9403], ["H", "8f", 0.145, 0.5026, 0.7994], ["H", "8f", 0.1375, 0.4378, 0.6971], ["H", "8f", 0.199, 0.0685, 0.8273], ["H", "8f", 0.2173, 0.215, 0.7826], ["P", "8f", 0.1999, 0.2368, 0.5426], ["O", "8f", 0.0074, 0.0422, 0.6469], ["O", "8f", 0.0818, 0.3335, 0.937], ["O", "8f", 0.0952, 0.4597, 0.7338], ["O", "8f", 0.1831, 0.1727, 0.8232], ["S", "8f", 0.0642, 0.326, 0.4471], ["S", "8f", 0.1885, 0.0209, 0.5653], ["S", "8f", 0.2222, 0.1633, 0.316]], "relaxed_in": "r²SCAN+rVV10", "starting_structure": "a measured one from the Crystallography Open Database"}, "values": {"host_band_gap_eV": 6.01, "stable_charges": null, "transition_levels": [{"charges": "+2/0", "above_valence_band_eV": 1.9, "below_conduction_band_eV": 4.11}, {"charges": "0/-2", "above_valence_band_eV": null, "below_conduction_band_eV": null}]}, "ground_state": {"method": "r²SCAN+rVV10", "program": "our DFT code", "energy_above_hull_meV_per_atom": 12, "magnetic_order": "none"}, "notes_on_the_results": {"notes": ["VASP then ran DD-RSH-CAM on five of the defect's structures and on the perfect cell, with the atoms held. Those are the states that were stable in r²SCAN or might become so, and the hybrid hasn't tested any other charge. The valence-band top is the perfect cell's highest level, moved by r²SCAN's step from its k-point to the true top, and the gap of 6.0 eV is DD-RSH-CAM's by our DFT code. DD-RSH-CAM's share of exact exchange falls from 100% at short range to 31% at long range, which is the inverse of the crystal's electronic permittivity, and is half way between at 0.4 Å.", "The study in r²SCAN has these doubts. At a charge of −2, but for the move of the conduction-band bottom to HSE06's, electrons are bound hardly more deeply than in the perfect crystal, if at all, and may lie on the host. So that charge isn't counted. Whether a charge more negative than 0 is stable isn't known, since that turns on an energy that this method can't give. The hybrid ran only on its structures, so a level beside a charge of −2 isn't settled here either.", "As the Fermi level rises through the gap, the defect's charge seems to go from +2 to 0, then −2. (+2/0) lies 1.90 eV above the valence-band top and 4.11 eV below the conduction-band bottom. It takes more than one electron at once (negative U), and there the charge +1 lies 0.77 eV higher. (0/−2) isn't settled, and came out 4.91 eV above the valence-band top and 1.10 eV below the conduction-band bottom. It takes more than one electron at once (negative U), and there the charge −1 lies 0.14 eV higher.", "Counting from the valence-band top, the study from r²SCAN+rVV10's energies, in HSE06's gap of 4.5 eV, has (+2/0) at 0.82 eV; (0/−2) at 3.63 eV. That puts (+2/0) 3.65 eV and (0/−2) 0.84 eV below HSE06's conduction-band bottom. Not all of that study's levels are settled.", "At a charge of 0, its 2 nearest H (at first 0.98 Å away) move by 0.5 to 0.7 Å inwards, and two H have formed a bond of 0.75 Å. At a charge of −2, its 2 nearest H (at first 0.98 Å away) move by 0.2 to 0.6 Å inwards, and two H have formed a bond of 0.75 Å. At a charge of +2, one H atom nearby moves 1.3 Å away from the site, and then has 1 S at 1.34 Å, while one other H atom moves 1.0 Å away from the site, and 4 atoms have between them formed 2 H–S bonds of 1.34 Å.", "At a charge of −2, DD-RSH-CAM leaves a force of 1.6 eV/Å, net of any in the perfect cell, on an atom, so that state might gain up to some tenths of an eV by relaxing."]}, "run_times": {"this_property": ["Our DFT code, r²SCAN DFPT permittivity and Born charges with their ground state (70 atoms, 15 k-points, further k-points of its own for the field's response): 40 s on 16 vCPUs (Intel Xeon).", "Our DFT code, RPA@r²SCAN dielectric matrix at one q-point with its ground state (70 atoms, 1 k-point, 3,525 empty bands, 100 eV screening cutoff): 2.9 min on 16 vCPUs (Intel Xeon).", "Our DFT code, DD-RSH-CAM single point (70 atoms, 9 k-points): 3.1 min on 32 vCPUs (Intel Xeon).", "Our DFT code, DD-RSH-CAM's screened stand-in single point with band energies (70 atoms, 9 k-points, bands at 4 k-points): 4.8 min on 32 vCPUs (Intel Xeon).", "Our DFT code, r²SCAN single point, 2 runs (70 atoms): 6 s (15 k-points) and 23 s (63 k-points) on 16 vCPUs (AMD EPYC).", "Our DFT code, r²SCAN single point with band energies, 4 runs (70 atoms): from 25 s (15 k-points, bands at 30 k-points) to 36 s (15 k-points, bands at 59 k-points) on 16 vCPUs, summing to 1.9 min.", "Our DFT code, HSE06 single point with band energies (70 atoms, 9 k-points, bands at 4 k-points): 3.7 min on 32 vCPUs (Intel Xeon).", "Our DFT code, r²SCAN DFPT Γ-point phonons, permittivity and Born charges with their ground state (70 atoms, 15 k-points, further k-points of its own for the field's response): 3.0 min on 16 vCPUs (Intel Xeon).", "pydefect, finite-size charge corrections, 23 runs: 2 to 4 s each on 4 vCPUs, summing to 59 s.", "Its runs, timed or not, include those on the perfect crystal, and the semilocal search for the defect's structures."]}}